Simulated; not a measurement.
{"formula": "K2AgSbS4", "space_group": "Pnn2", "property": "electric field gradients and quadrupole couplings", "method": {"name": "r²SCAN+rVV10", "program": "dft", "known_error": "In our tests on 74 crystals, 83 quadrupole couplings of various elements lay typically 10% from the measured ones, and within 25% four times in five, though small ones can be far off."}, "notes": ["The gradients are for atoms at rest. Vzz is the tensor's principal value of largest size. A coupling is the size of eQVzz/h, for the isotope's tabulated quadrupole moment Q (Stone, IAEA, INDC(NDS)-0833, 2021). A site's number counts its element's sites in the structure's order.", "Spin–orbit coupling is left out, which can move the gradients at and beside Sb. In our tests it moved some heavy elements' by next to nothing, and Bi's in Bi₂Se₃ by over half.", "The remaining notes are on the crystal's structure and ground state.", "r²SCAN+rVV10 puts Cu's and Ag's filled d levels too high, so such a compound's gap is typically 0.6 to 1.1 eV too narrow, and can close."], "caution": "Some of these results are doubtful; see the notes after them.", "structure": {"cell": {"a": 10.212, "b": 10.494, "c": 7.852}, "sites": [["K", "2a", 0, 0, 0], ["K", "2b", 0, 0.5, 0.3376], ["K", "4c", 0.2548, 0.2291, 0.4994], ["Ag", "2a", 0, 0, 0.5125], ["Ag", "2b", 0, 0.5, 0.7968], ["Sb", "4c", 0.2281, 0.7742, 0.5001], ["S", "4c", 0.0449, 0.7974, 0.3196], ["S", "4c", 0.075, 0.2783, 0.8438], ["S", "4c", 0.2145, 0.9486, 0.6881], ["S", "4c", 0.2182, 0.577, 0.64]], "relaxed_in": "r²SCAN+rVV10", "starting_structure": "a measured one from the Crystallography Open Database"}, "values": {"sites": {"K1": {"Vzz_1e21_V_per_m2": 1.35, "asymmetry": 0.9, "isotope": "39K", "quadrupole_coupling_size_MHz": 1.96, "highest_NQR_line_MHz": 1.11}, "K2": {"Vzz_1e21_V_per_m2": 1.58, "asymmetry": 0.47, "isotope": "39K", "quadrupole_coupling_size_MHz": 2.31, "highest_NQR_line_MHz": 1.2}, "K3": {"Vzz_1e21_V_per_m2": -1.13, "asymmetry": 0.57, "isotope": "39K", "quadrupole_coupling_size_MHz": 1.65, "highest_NQR_line_MHz": 0.871}, "Ag1": {"Vzz_1e21_V_per_m2": 5.59, "asymmetry": 0.6}, "Ag2": {"Vzz_1e21_V_per_m2": -11.1, "asymmetry": 0.81}, "Sb": {"Vzz_1e21_V_per_m2": 1.97, "asymmetry": 0.65, "Vzz_axis": "at 82° to its shortest bond (to S)", "isotope": "121Sb", "quadrupole_coupling_size_MHz": 25.9, "highest_NQR_line_MHz": 7.25}, "S1": {"Vzz_1e21_V_per_m2": 18.0, "asymmetry": 0.33, "isotope": "33S", "quadrupole_coupling_size_MHz": 30.2, "highest_NQR_line_MHz": 15.4}, "S2": {"Vzz_1e21_V_per_m2": 18.2, "asymmetry": 0.36, "isotope": "33S", "quadrupole_coupling_size_MHz": 30.5, "highest_NQR_line_MHz": 15.6}, "S3": {"Vzz_1e21_V_per_m2": 18.0, "asymmetry": 0.31, "isotope": "33S", "quadrupole_coupling_size_MHz": 30.2, "highest_NQR_line_MHz": 15.4}, "S4": {"Vzz_1e21_V_per_m2": 19.7, "asymmetry": 0.1, "isotope": "33S", "quadrupole_coupling_size_MHz": 33.0, "highest_NQR_line_MHz": 16.5}}}, "ground_state": {"method": "r²SCAN+rVV10", "program": "dft", "energy_above_hull_meV_per_atom": 2, "magnetic_order": "none"}, "notes_on_the_results": {"notes": ["By Löwdin's projections, Sb's p orbital along the axis of Vzz holds 0.83 electrons, and the two across it 0.83 each on average. These counts move charge from anions to cations, so they compare only between sites with like neighbours, and to about 0.03 electron. In our tests an imbalance of under 0.2 electron followed the gradient poorly.", "Where the asymmetry is near 1, Vzz's sign and axis say little."]}, "run_times": {"this_property": ["r²SCAN+rVV10 single point with electric field gradients (32 atoms, 54 k-points): 35 s on 16 vCPUs (AMD EPYC).", "r²SCAN+rVV10 single point (32 atoms, 54 k-points): 46 s on 16 vCPUs (AMD EPYC).", "Together these used 22 vCPU-minutes."]}}